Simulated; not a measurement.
{"material": "amorphous Zr₀.₈Al₀.₂O₁.₉ on Ge", "family": "amorphous insulators on silicon, germanium and other cubic channels", "design": {"channel": "Ge", "host": "Zr", "guest": "Al", "share": 0.2, "nitrogen": 0}, "what": "one periodic stack of amorphous Zr₀.₈Al₀.₂O₁.₉ and Ge(001), with two interfaces", "formula": "Al8Zr32Ge88O92", "method": "A stack is periodic, with two abrupt interfaces on Ge(001), and has no native oxide, interlayer, hydrogen or fixed charge. The insulator has just enough extra anions to take the electrons of the faces' cut bonds. The insulator was melted and quenched between the faces by the learned potential PET-MAD, with every mass set to 25 u, under restraints that keep the channel whole, its back bonds free of anions, the anions apart and the film unpolarised. Then r²SCAN relaxed it for up to about eight steps at one k-point, with the channel's inner planes held, and lined up the two sides by the potentials at their atoms. The insulator's edges are medians over 6 cells of the glass alone, which PET-MAD quenched and r²SCAN relaxed. They are from PBE0 with 1/ε∞ of exact exchange, in one snapshot of PET-MAD's zero-point and 300 K vibrations. The channel's edges are HSE06's at r²SCAN's lattice, with the valence edge raised as spin–orbit coupling raises r²SCAN's. The code is our DFT code, but for the channel's lattice and spin–orbit shift and the glass's ε∞, which are VASP's.", "check_against_measurements": {"summary": "This method failed its check, against internal photoemission from one group on 12 channels and photoemission from seven groups on silicon. Between channels, a change in the insulator's conduction edge over the channel's valence edge was 0.68 eV off (root mean square), where 0.5 was allowed and predicting no change gives 0.70. A change of insulator was 0.69 eV off for electrons, against 0.64, and 0.87 for holes, against 0.92. Without silica, both were about twice as far off as predicting no change. Against internal photoemission, the conduction edges of insulators other than silica lay 0.5 eV too low on silicon, on average, and 0.5 eV too high on germanium. Barriers for holes were 0.7 eV too high on average, and Al₂O₃'s and HfO₂'s on silicon 0.9 to 2.3 eV too high. Nine of the alloy channels weren't compared, SiGe among them. The channel's gap, which the barrier for electrons subtracts, is unchecked, as are the density, the permittivity and the bonds.", "properties": {}}, "caveats": ["The potential feels no long-range field, and it sets where the ions near the interface end up, and so the interface's dipole. Melting eight pairs again in r²SCAN moved their mean barriers by up to 0.7 eV, and the standard errors leave that out.", "A stack has a gap if r²SCAN gives it over 0.3 eV at its one k-point. The others are averaged in, and the mean is unsound if they are the majority.", "By our own rule, a cell is partly crystallised if its cations' strongest Bragg peak is over half a perfect crystal's. Glassy ones have 0.15 to 0.4 of it, and some lie between.", "The hybrid's gaps of these glasses can miss those of real films by about 2 eV either way. Silica's is 9.9 eV against a measured 8.9 (Afanas'ev and Stesmans, 2000)."], "this_stack": {"electron_barrier_ev": 2.516, "hole_barrier_ev": 2.663, "r2scan_gap_at_one_k_point_ev": 0.892}, "mean_of_all_stacks": {"electron_barrier_ev": 2.214, "hole_barrier_ev": 2.964, "percent_with_a_gap": 90.0}, "partly_crystallised": false, "strongest_bragg_peak_of_the_cations": 0.279, "mean_atom_of_the_channel_faces": {"bonds_to_insulator_anions": 2.0, "bonds_to_insulator_cations": 0.0, "bonds_along_the_face": 0.0, "share_with_under_four_bonds": 0.0}, "largest_force_left_ev_angstrom": 0.044, "quench_ps": 13.8, "structure_from_learned_potential": {"lattice_angstrom": [[11.361, 0.0, 0.0], [0.0, 11.361, 0.0], [0.0, 0.0, 30.112]], "sites_fractional": [["Ge", 0.0435, 0.0371, 0.4673], ["Ge", 0.2486, 0.2486, 0.4697], ["Ge", 0.0342, 0.5134, 0.4653], ["Ge", 0.2386, 0.74, 0.477], ["Ge", 0.5393, 0.0311, 0.4783], ["Ge", 0.744, 0.2443, 0.4719], ["Ge", 0.5474, 0.5285, 0.4787], ["Ge", 0.7667, 0.7441, 0.4767], ["Ge", 0.1429, 0.3774, 0.419], ["Ge", 0.3917, 0.1271, 0.4284], ["Ge", 0.141, 0.8822, 0.4247], ["Ge", 0.3859, 0.6277, 0.4319], ["Ge", 0.6376, 0.3853, 0.4254], ["Ge", 0.8828, 0.1307, 0.4255], ["Ge", 0.6422, 0.8829, 0.4307], ["Ge", 0.8803, 0.6233, 0.424], ["Ge", 0.0023, 0.2556, 0.3772], ["Ge", 0.2629, 0.0076, 0.3783], ["Ge", 0.0059, 0.7559, 0.3792], ["Ge", 0.2645, 0.5111, 0.3773], ["Ge", 0.5054, 0.258, 0.3797], ["Ge", 0.7573, 0.0036, 0.3789], ["Ge", 0.5072, 0.7571, 0.3824], ["Ge", 0.7558, 0.5043, 0.3763], ["Ge", 0.125, 0.125, 0.3301], ["Ge", 0.375, 0.375, 0.3301], ["Ge", 0.125, 0.625, 0.3301], ["Ge", 0.375, 0.875, 0.3301], ["Ge", 0.625, 0.125, 0.3301], ["Ge", 0.875, 0.375, 0.3301], ["Ge", 0.625, 0.625, 0.3301], ["Ge", 0.875, 0.875, 0.3301], ["Ge", 0.0, 0.0, 0.283], ["Ge", 0.25, 0.25, 0.283], ["Ge", 0.0, 0.5, 0.283], ["Ge", 0.25, 0.75, 0.283], ["Ge", 0.5, 0.0, 0.283], ["Ge", 0.75, 0.25, 0.283], ["Ge", 0.5, 0.5, 0.283], ["Ge", 0.75, 0.75, 0.283], ["Ge", 0.125, 0.375, 0.2358], ["Ge", 0.375, 0.125, 0.2358], ["Ge", 0.125, 0.875, 0.2358], ["Ge", 0.375, 0.625, 0.2358], ["Ge", 0.625, 0.375, 0.2358], ["Ge", 0.875, 0.125, 0.2358], ["Ge", 0.625, 0.875, 0.2358], ["Ge", 0.875, 0.625, 0.2358], ["Ge", 0.0, 0.25, 0.1886], ["Ge", 0.25, 0.0, 0.1886], ["Ge", 0.0, 0.75, 0.1886], ["Ge", 0.25, 0.5, 0.1886], ["Ge", 0.5, 0.25, 0.1886], ["Ge", 0.75, 0.0, 0.1886], ["Ge", 0.5, 0.75, 0.1886], ["Ge", 0.75, 0.5, 0.1886], ["Ge", 0.125, 0.125, 0.1415], ["Ge", 0.375, 0.375, 0.1415], ["Ge", 0.125, 0.625, 0.1415], ["Ge", 0.375, 0.875, 0.1415], ["Ge", 0.625, 0.125, 0.1415], ["Ge", 0.875, 0.375, 0.1415], ["Ge", 0.625, 0.625, 0.1415], ["Ge", 0.875, 0.875, 0.1415], ["Ge", 0.0001, 0.0052, 0.0969], ["Ge", 0.2513, 0.2529, 0.0913], ["Ge", 0.0067, 0.4951, 0.0938], ["Ge", 0.2516, 0.7511, 0.0955], ["Ge", 0.5099, 0.9972, 0.0938], ["Ge", 0.7441, 0.2519, 0.0913], ["Ge", 0.5049, 0.4954, 0.091], ["Ge", 0.7523, 0.7436, 0.093], ["Ge", 0.1286, 0.3816, 0.0403], ["Ge", 0.3921, 0.1321, 0.0484], ["Ge", 0.1304, 0.8873, 0.0524], ["Ge", 0.3751, 0.6267, 0.048], ["Ge", 0.6289, 0.3765, 0.0375], ["Ge", 0.8813, 0.1277, 0.0492], ["Ge", 0.6345, 0.8714, 0.0447], ["Ge", 0.8836, 0.6184, 0.0474], ["Ge", 0.9877, 0.2581, 0.9977], ["Ge", 0.2811, 0.9863, 0.0074], ["Ge", 0.0061, 0.7631, 0.0084], ["Ge", 0.2233, 0.5518, 0.9958], ["Ge", 0.4705, 0.2746, 0.9908], ["Ge", 0.7976, 0.9691, 0.0043], ["Ge", 0.4856, 0.7633, 0.0002], ["Ge", 0.7911, 0.4785, 0.9942], ["O", 0.5713, 0.754, 0.6967], ["Zr", 0.7704, 0.0811, 0.7239], ["Zr", 0.4885, 0.3948, 0.5972], ["O", 0.1071, 0.6471, 0.4885], ["Zr", 0.3276, 0.1524, 0.6986], ["Zr", 0.4235, 0.0485, 0.9077], ["O", 0.6187, 0.7889, 0.5815], ["O", 0.0745, 0.4866, 0.8183], ["O", 0.5654, 0.3611, 0.8087], ["Al", 0.3242, 0.4282, 0.9185], ["Zr", 0.552, 0.775, 0.883], ["O", 0.2247, 0.7639, 0.6459], ["O", 0.3583, 0.8566, 0.9855], ["O", 0.6374, 0.989, 0.6188], ["O", 0.9473, 0.0032, 0.8831], ["O", 0.171, 0.9248, 0.8141], ["O", 0.9166, 0.1232, 0.6873], ["O", 0.6435, 0.6517, 0.4987], ["O", 0.1234, 0.6807, 0.9788], ["Zr", 0.2441, 0.7599, 0.9217], ["Zr", 0.5344, 0.543, 0.8233], ["O", 0.2814, 0.0811, 0.876], ["Zr", 0.8657, 0.3938, 0.5715], ["Zr", 0.1748, 0.3989, 0.5669], ["O", 0.739, 0.79, 0.9033], ["O", 0.4564, 0.6045, 0.5942], ["O", 0.0738, 0.7731, 0.5767], ["O", 0.5897, 0.6442, 0.7717], ["O", 0.343, 0.5786, 0.6848], ["O", 0.6617, 0.4753, 0.7209], ["Zr", 0.1085, 0.3336, 0.8432], ["O", 0.7764, 0.8915, 0.7034], ["O", 0.4306, 0.6802, 0.8437], ["O", 0.7365, 0.9555, 0.5308], ["Zr", 0.0292, 0.6523, 0.8338], ["O", 0.0098, 0.9709, 0.5165], ["Zr", 0.934, 0.099, 0.8218], ["O", 0.3257, 0.3322, 0.7116], ["O", 0.1935, 0.3701, 0.8974], ["O", 0.9195, 0.6171, 0.8816], ["Zr", 0.8886, 0.953, 0.5619], ["O", 0.0443, 0.2956, 0.5827], ["O", 0.0429, 0.9996, 0.6164], ["O", 0.8601, 0.3166, 0.6328], ["Al", 0.7924, 0.538, 0.7431], ["O", 0.0045, 0.6924, 0.6805], ["O", 0.0962, 0.1419, 0.8541], ["Zr", 0.1983, 0.682, 0.7087], ["O", 0.3615, 0.3754, 0.9733], ["O", 0.8164, 0.5621, 0.5523], ["O", 0.0181, 0.4627, 0.5225], ["O", 0.1953, 0.5728, 0.5697], ["O", 0.4339, 0.1646, 0.7575], ["O", 0.2829, 0.5722, 0.94], ["O", 0.2795, 0.0643, 0.9565], ["Zr", 0.2423, 0.084, 0.8073], ["Zr", 0.0487, 0.8362, 0.638], ["O", 0.0443, 0.1665, 0.9562], ["O", 0.1512, 0.1649, 0.6723], ["Zr", 0.6585, 0.8046, 0.7526], ["O", 0.5194, 0.7208, 0.9463], ["O", 0.6122, 0.8455, 0.818], ["O", 0.3043, 0.7691, 0.5288], ["Al", 0.9893, 0.5401, 0.6665], ["O", 0.423, 0.503, 0.7655], ["Zr", 0.7613, 0.3294, 0.8212], ["O", 0.1332, 0.8856, 0.9308], ["O", 0.4443, 0.4171, 0.8813], ["O", 0.3007, 0.3884, 0.6176], ["Al", 0.5768, 0.1239, 0.6384], ["O", 0.3141, 0.7473, 0.7528], ["O", 0.8741, 0.7634, 0.519], ["O", 0.69, 0.3227, 0.8805], ["O", 0.8662, 0.8367, 0.6169], ["Zr", 0.9492, 0.8026, 0.7473], ["O", 0.867, 0.1158, 0.5835], ["Zr", 0.9881, 0.641, 0.5515], ["O", 0.1355, 0.5037, 0.6838], ["Zr", 0.0685, 0.0661, 0.7206], ["Al", 0.7777, 0.6362, 0.9005], ["O", 0.073, 0.1561, 0.777], ["Zr", 0.5112, 0.5781, 0.712], ["Zr", 0.4051, 0.3257, 0.777], ["O", 0.9151, 0.9942, 0.7623], ["O", 0.4975, 0.1581, 0.8558], ["Zr", 0.6481, 0.6114, 0.5741], ["O", 0.5777, 0.9602, 0.8902], ["O", 0.4427, 0.0842, 0.6613], ["O", 0.0836, 0.6869, 0.7627], ["O", 0.8898, 0.3653, 0.975], ["O", 0.7857, 0.1947, 0.7742], ["O", 0.4938, 0.98, 0.5301], ["O", 0.7478, 0.0362, 0.9555], ["Zr", 0.7026, 0.8129, 0.6455], ["O", 0.1386, 0.1495, 0.4877], ["O", 0.8703, 0.4787, 0.6966], ["Zr", 0.3052, 0.8096, 0.8141], ["O", 0.7493, 0.5621, 0.9499], ["O", 0.245, 0.041, 0.7388], ["O", 0.8076, 0.3109, 0.5179], ["O", 0.904, 0.8639, 0.9811], ["O", 0.9271, 0.7871, 0.8114], ["O", 0.983, 0.5264, 0.6075], ["Zr", 0.7134, 0.3792, 0.6654], ["Zr", 0.1179, 0.0561, 0.9127], ["O", 0.7514, 0.0546, 0.8413], ["O", 0.2747, 0.3346, 0.5187], ["O", 0.262, 0.2806, 0.8107], ["O", 0.7999, 0.4834, 0.7969], ["O", 0.187, 0.7141, 0.861], ["O", 0.5385, 0.2346, 0.6003], ["O", 0.4005, 0.9636, 0.8116], ["O", 0.3723, 0.8593, 0.8936], ["O", 0.6472, 0.6132, 0.8673], ["O", 0.6218, 0.1608, 0.4903], ["O", 0.7095, 0.6413, 0.6359], ["O", 0.5255, 0.4342, 0.6608], ["Al", 0.5413, 0.2919, 0.8832], ["O", 0.075, 0.8899, 0.7059], ["Zr", 0.985, 0.1687, 0.6261], ["Zr", 0.5731, 0.0235, 0.816], ["Zr", 0.779, 0.9598, 0.8976], ["O", 0.6829, 0.4299, 0.6001], ["O", 0.8035, 0.6929, 0.7426], ["O", 0.6743, 0.1966, 0.6791], ["Zr", 0.3051, 0.6928, 0.5889], ["Al", 0.6121, 0.9373, 0.5632], ["O", 0.9249, 0.2751, 0.8408], ["Al", 0.2753, 0.4399, 0.674], ["O", 0.6288, 0.9938, 0.7533], ["O", 0.5391, 0.4705, 0.5332], ["O", 0.5019, 0.2094, 0.9372]]}, "structure_after_r2scan": {"lattice_angstrom": [[11.361, 0.0, 0.0], [0.0, 11.361, 0.0], [0.0, 0.0, 30.112]], "sites_fractional": [["Ge", 0.0293, 0.0276, 0.4668], ["Ge", 0.2347, 0.2377, 0.4706], ["Ge", 0.0202, 0.5033, 0.4629], ["Ge", 0.2203, 0.7277, 0.4771], ["Ge", 0.525, 0.0194, 0.4751], ["Ge", 0.7297, 0.2316, 0.4693], ["Ge", 0.5263, 0.5157, 0.4753], ["Ge", 0.7434, 0.7294, 0.4741], ["Ge", 0.1361, 0.3701, 0.4191], ["Ge", 0.38, 0.1212, 0.4281], ["Ge", 0.1313, 0.8757, 0.4255], ["Ge", 0.372, 0.623, 0.4312], ["Ge", 0.6274, 0.3774, 0.4244], ["Ge", 0.8744, 0.1246, 0.4246], ["Ge", 0.6324, 0.8759, 0.4289], ["Ge", 0.8681, 0.616, 0.4231], ["Ge", 0.9967, 0.2497, 0.3765], ["Ge", 0.2545, 0.0006, 0.3779], ["Ge", 0.9993, 0.7496, 0.3789], ["Ge", 0.2576, 0.5047, 0.3766], ["Ge", 0.4974, 0.251, 0.3787], ["Ge", 0.7514, 0.9978, 0.3776], ["Ge", 0.5001, 0.7511, 0.3811], ["Ge", 0.7479, 0.4965, 0.375], ["Ge", 0.125, 0.125, 0.3301], ["Ge", 0.375, 0.375, 0.3301], ["Ge", 0.125, 0.625, 0.3301], ["Ge", 0.375, 0.875, 0.3301], ["Ge", 0.625, 0.125, 0.3301], ["Ge", 0.875, 0.375, 0.3301], ["Ge", 0.625, 0.625, 0.3301], ["Ge", 0.875, 0.875, 0.3301], ["Ge", 0.0, 0.0, 0.283], ["Ge", 0.25, 0.25, 0.283], ["Ge", 0.0, 0.5, 0.283], ["Ge", 0.25, 0.75, 0.283], ["Ge", 0.5, 0.0, 0.283], ["Ge", 0.75, 0.25, 0.283], ["Ge", 0.5, 0.5, 0.283], ["Ge", 0.75, 0.75, 0.283], ["Ge", 0.125, 0.375, 0.2358], ["Ge", 0.375, 0.125, 0.2358], ["Ge", 0.125, 0.875, 0.2358], ["Ge", 0.375, 0.625, 0.2358], ["Ge", 0.625, 0.375, 0.2358], ["Ge", 0.875, 0.125, 0.2358], ["Ge", 0.625, 0.875, 0.2358], ["Ge", 0.875, 0.625, 0.2358], ["Ge", 0.0, 0.25, 0.1886], ["Ge", 0.25, 0.0, 0.1886], ["Ge", 0.0, 0.75, 0.1886], ["Ge", 0.25, 0.5, 0.1886], ["Ge", 0.5, 0.25, 0.1886], ["Ge", 0.75, 0.0, 0.1886], ["Ge", 0.5, 0.75, 0.1886], ["Ge", 0.75, 0.5, 0.1886], ["Ge", 0.125, 0.125, 0.1415], ["Ge", 0.375, 0.375, 0.1415], ["Ge", 0.125, 0.625, 0.1415], ["Ge", 0.375, 0.875, 0.1415], ["Ge", 0.625, 0.125, 0.1415], ["Ge", 0.875, 0.375, 0.1415], ["Ge", 0.625, 0.625, 0.1415], ["Ge", 0.875, 0.875, 0.1415], ["Ge", 0.9986, 0.0062, 0.0961], ["Ge", 0.2459, 0.2575, 0.0925], ["Ge", 0.0023, 0.4959, 0.0935], ["Ge", 0.2489, 0.7515, 0.0962], ["Ge", 0.5057, 0.0, 0.0939], ["Ge", 0.7399, 0.2518, 0.0916], ["Ge", 0.4989, 0.4993, 0.0899], ["Ge", 0.7499, 0.744, 0.0942], ["Ge", 0.1179, 0.3757, 0.0393], ["Ge", 0.3793, 0.1328, 0.05], ["Ge", 0.1247, 0.8803, 0.0517], ["Ge", 0.3667, 0.6328, 0.0455], ["Ge", 0.6152, 0.3699, 0.0369], ["Ge", 0.8723, 0.1244, 0.0483], ["Ge", 0.6283, 0.8685, 0.0464], ["Ge", 0.8718, 0.614, 0.0476], ["Ge", 0.9727, 0.254, 0.9956], ["Ge", 0.2703, 0.9902, 0.009], ["Ge", 0.9934, 0.7587, 0.0095], ["Ge", 0.2125, 0.5451, 0.9973], ["Ge", 0.4519, 0.2632, 0.9898], ["Ge", 0.7845, 0.9652, 0.0041], ["Ge", 0.4767, 0.7744, 0.9995], ["Ge", 0.7741, 0.4732, 0.9955], ["O", 0.5302, 0.7268, 0.6954], ["Zr", 0.7278, 0.0559, 0.7228], ["Zr", 0.4479, 0.3761, 0.5939], ["O", 0.0891, 0.6357, 0.4871], ["Zr", 0.2814, 0.1262, 0.6974], ["Zr", 0.384, 0.0198, 0.9116], ["O", 0.5771, 0.7666, 0.5797], ["O", 0.034, 0.4561, 0.8173], ["O", 0.5233, 0.3337, 0.8073], ["Al", 0.2927, 0.4076, 0.919], ["Zr", 0.5127, 0.7512, 0.8827], ["O", 0.181, 0.7365, 0.645], ["O", 0.3877, 0.903, 0.9827], ["O", 0.5952, 0.967, 0.617], ["O", 0.9103, 0.9812, 0.8819], ["O", 0.1317, 0.9011, 0.8119], ["O", 0.8735, 0.0943, 0.6853], ["O", 0.6189, 0.6401, 0.4957], ["O", 0.1071, 0.6689, 0.9797], ["Zr", 0.197, 0.7295, 0.9162], ["Zr", 0.4936, 0.5178, 0.8233], ["O", 0.2441, 0.042, 0.8762], ["Zr", 0.8279, 0.3749, 0.5721], ["Zr", 0.138, 0.3771, 0.5655], ["O", 0.7052, 0.7699, 0.9006], ["O", 0.4194, 0.5772, 0.5933], ["O", 0.0267, 0.758, 0.5748], ["O", 0.5472, 0.619, 0.7711], ["O", 0.3006, 0.5517, 0.684], ["O", 0.6177, 0.4478, 0.7195], ["Zr", 0.0709, 0.309, 0.8464], ["O", 0.733, 0.8659, 0.7036], ["O", 0.3891, 0.6548, 0.8431], ["O", 0.7087, 0.9229, 0.5298], ["Zr", 0.9827, 0.6215, 0.83], ["O", 0.9857, 0.9587, 0.5145], ["Zr", 0.8996, 0.0744, 0.8209], ["O", 0.2854, 0.3064, 0.7108], ["O", 0.1595, 0.3518, 0.8996], ["O", 0.8787, 0.5894, 0.8796], ["Zr", 0.8646, 0.9229, 0.559], ["O", 0.0062, 0.2761, 0.5828], ["O", 0.0064, 0.9744, 0.6169], ["O", 0.8146, 0.2879, 0.631], ["Al", 0.7488, 0.5105, 0.7409], ["O", 0.9616, 0.6646, 0.679], ["O", 0.0624, 0.1195, 0.8535], ["Zr", 0.1534, 0.654, 0.7071], ["O", 0.3412, 0.3639, 0.9737], ["O", 0.784, 0.5439, 0.5501], ["O", 0.9962, 0.4465, 0.5189], ["O", 0.1564, 0.5534, 0.571], ["O", 0.3753, 0.135, 0.7602], ["O", 0.2571, 0.5546, 0.9391], ["O", 0.2375, 0.0564, 0.9575], ["Zr", 0.2093, 0.0592, 0.8057], ["Zr", 0.0063, 0.811, 0.638], ["O", 0.0097, 0.1586, 0.9521], ["O", 0.1078, 0.1422, 0.672], ["Zr", 0.6144, 0.7791, 0.7519], ["O", 0.5009, 0.7112, 0.9482], ["O", 0.5727, 0.8195, 0.8181], ["O", 0.2757, 0.7503, 0.531], ["Al", 0.9469, 0.5129, 0.665], ["O", 0.3807, 0.4784, 0.7655], ["Zr", 0.7221, 0.3026, 0.8197], ["O", 0.0993, 0.8638, 0.9303], ["O", 0.4077, 0.3925, 0.88], ["O", 0.2614, 0.3656, 0.6168], ["Al", 0.5324, 0.1006, 0.6367], ["O", 0.271, 0.7211, 0.7501], ["O", 0.8507, 0.7444, 0.5165], ["O", 0.6499, 0.2966, 0.8787], ["O", 0.8247, 0.8171, 0.617], ["Zr", 0.9025, 0.7768, 0.7457], ["O", 0.8344, 0.0857, 0.5802], ["Zr", 0.9566, 0.6181, 0.5494], ["O", 0.0927, 0.4755, 0.6829], ["Zr", 0.0253, 0.0386, 0.72], ["Al", 0.7392, 0.6159, 0.8997], ["O", 0.0354, 0.1288, 0.7761], ["Zr", 0.4686, 0.5524, 0.7111], ["Zr", 0.3614, 0.3017, 0.7769], ["O", 0.8742, 0.9695, 0.7613], ["O", 0.4543, 0.1292, 0.8565], ["Zr", 0.6152, 0.5912, 0.5711], ["O", 0.5385, 0.936, 0.8907], ["O", 0.3989, 0.0607, 0.66], ["O", 0.0377, 0.6588, 0.7608], ["O", 0.8764, 0.3654, 0.9752], ["O", 0.744, 0.1729, 0.7715], ["O", 0.4702, 0.9666, 0.5254], ["O", 0.7241, 0.0189, 0.9548], ["Zr", 0.6613, 0.791, 0.644], ["O", 0.1216, 0.1414, 0.4881], ["O", 0.8261, 0.4515, 0.694], ["Zr", 0.2617, 0.7827, 0.8107], ["O", 0.7202, 0.5519, 0.9516], ["O", 0.2007, 0.0109, 0.7367], ["O", 0.7874, 0.2948, 0.5168], ["O", 0.8898, 0.8578, 0.9828], ["O", 0.8804, 0.7596, 0.8093], ["O", 0.9443, 0.5028, 0.606], ["Zr", 0.6675, 0.3514, 0.6636], ["Zr", 0.0813, 0.0343, 0.9127], ["O", 0.7116, 0.0328, 0.8399], ["O", 0.2553, 0.3198, 0.5211], ["O", 0.2214, 0.2576, 0.8126], ["O", 0.7593, 0.4575, 0.7949], ["O", 0.14, 0.6868, 0.8563], ["O", 0.4988, 0.2157, 0.5997], ["O", 0.3611, 0.9316, 0.8099], ["O", 0.3333, 0.8271, 0.8962], ["O", 0.6059, 0.5887, 0.8681], ["O", 0.6101, 0.1459, 0.4881], ["O", 0.6725, 0.621, 0.6333], ["O", 0.4848, 0.4116, 0.658], ["Al", 0.5016, 0.264, 0.8819], ["O", 0.0316, 0.8616, 0.7055], ["Zr", 0.9433, 0.1439, 0.6246], ["Zr", 0.5324, 0.9968, 0.8169], ["Zr", 0.7407, 0.9402, 0.8964], ["O", 0.6453, 0.4106, 0.5979], ["O", 0.7587, 0.6651, 0.7401], ["O", 0.6296, 0.1703, 0.678], ["Zr", 0.2717, 0.6691, 0.5897], ["Al", 0.5804, 0.9149, 0.5608], ["O", 0.8858, 0.2483, 0.8395], ["Al", 0.2337, 0.4132, 0.673], ["O", 0.5862, 0.97, 0.7537], ["O", 0.5109, 0.4572, 0.5296], ["O", 0.4678, 0.1884, 0.937]]}, "definitions": "The barrier for holes is the channel's valence edge less the insulator's, and that for electrons is the insulator's conduction edge less the channel's. By our own rule, the glass's valence edge passes over one filled level for every 20 anions, which in oxides usually puts it 0.2 to 0.7 eV under the highest, and with nitrogen can put it further. Its conduction edge passes over up to as many empty levels that are spread over fewer than ten atoms.", "run_times": ["r²SCAN and HSE06 on the channel's crystal in our DFT code (8 atoms): 44 s on 16 vCPUs (Intel Xeon).", "melt, quench and vibrations of the glass with PET-MAD, 6 runs (116 atoms): 927 to 3,151 s each on 4 vCPUs (AMD EPYC, Intel Xeon).", "r²SCAN relaxation of the glass in our DFT code, 6 runs (116 atoms): 116 to 660 s each on 16 vCPUs (AMD EPYC, Intel Xeon).", "levels of the glass in our DFT code, once with HSE06 and twice with dielectric-dependent PBE0, 6 runs (116 atoms): 345 to 671 s each on 16 vCPUs (AMD EPYC, Intel Xeon).", "melt and quench of the insulator on the channel with PET-MAD, 10 runs (220 atoms): 418 to 1,483 s each on 16 vCPUs (AMD EPYC, Intel Xeon).", "r²SCAN relaxation of the stack in our DFT code, 10 runs (220 atoms): 241 to 523 s each on 16 vCPUs (Intel Xeon)."]}